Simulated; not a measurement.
{"formula": "Cs2AgBiF6", "space_group": "Fm-3m", "property": "relaxed structure and formation energy", "method": {"name": "r²SCAN", "program": "dft", "known_error": "On oxides and halides in our tests, it missed measured formation enthalpies by 0.07 eV per atom and volumes by 1% on average. Its competing phases and elements may have used any of our builds. Put on one zero, their energies agreed within 0.13 meV per atom in nine of ten, but about one magnetic run in fifty ended in another state."}, "notes": ["A learned potential took the relaxation's first steps, and DFT finished it. No distortion of lower symmetry was looked for, except any that an order of spins or orbitals brings, so the crystal may be unstable against one.", "The values with spin–orbit coupling rest on a further run, with no atom moved. All the others leave it out. In our tests on four compounds of Pb, formation energies lay 0.12 eV per atom below measured enthalpies on average without the coupling, and 0.03 below with it.", "The hull is built from a list of measured and predicted phases of these elements, in the same method. Most of those were relaxed by a learned potential and then loosely by DFT, which in a few left the potential's cell as it was.", "In our tests the cohesive energies of 22 transition metals missed by 0.4 eV per atom on average, and a compound carries its elements' errors in proportion.", "Without spin–orbit coupling, which lowers free atoms of Tl, Pb, Bi and Po, the cohesive energy is too high.", "The formation energy is relative to bcc Cs, fcc Ag, rhombohedral Bi and F₂ molecules.", "Our list of phases has no other structure of this formula, so none was compared.", "The relaxed crystal is itself among the listed phases, one from the Materials Project.", "r²SCAN puts Cu's and Ag's filled d levels too high, so such a compound's gap is typically 1 to 2 eV too narrow, and can close.", "With spin–orbit coupling a gap in r²SCAN is usually too narrow, so it needn't be nearer the real one than the gap without."], "values": {"formation_energy_eV_per_atom": -2.482, "energy_above_hull_meV_per_atom": 7, "cohesive_energy_eV_per_atom": 3.66, "band_gap_eV": 3.19, "gap_is_direct": false, "least_direct_gap_eV": 3.95, "density_g_per_cm3": 5.65, "volume_Å3_per_atom": 20.49, "magnetic_order": "none", "formation_energy_with_spin_orbit_eV_per_atom": -2.424, "band_gap_with_spin_orbit_eV": 2.73, "least_direct_gap_with_spin_orbit_eV": 3.22, "dimensions_of_bonding": 3, "is_polar": false, "nearest_neighbours_Å": {"Bi–F": 2.26, "Ag–F": 2.42, "Cs–F": 3.31}, "neighbours": {"Cs": "12 F at 3.31 Å [CsF₁₂ cuboctahedron]", "Ag": "6 F at 2.42 Å [AgF₆ octahedron]", "Bi": "6 F at 2.26 Å [BiF₆ octahedron]", "F": "1 Bi at 2.26 Å, 1 Ag at 2.42 Å (Bi–F–Ag 180°) and 4 Cs at 3.31 Å"}, "lowest_mixture_of_other_formulas": [{"formula": "Cs2BiF5", "space_group": "Pnma", "share_of_atoms": 0.533, "formation_energy_eV_per_atom": -2.817, "structure_is_by_analogy": true}, {"formula": "CsBiF4", "space_group": "P2_1/c", "share_of_atoms": 0.2, "formation_energy_eV_per_atom": -2.768, "structure_is_by_analogy": true}, {"formula": "CsAgF3", "space_group": "I4/mcm", "share_of_atoms": 0.167, "formation_energy_eV_per_atom": -2.085, "structure_is_from": "the Materials Project"}, {"formula": "Ag2F", "space_group": "P-3m1", "share_of_atoms": 0.1, "formation_energy_eV_per_atom": -0.847, "structure_is_from": "the Materials Project"}], "energy_above_that_mixture_meV_per_atom": 7}, "structure": {"cell": {"a": 9.358}, "sites": [["Cs", "8c", 0.25, 0.25, 0.25], ["Ag", "4a", 0, 0, 0], ["Bi", "4b", 0.5, 0.5, 0.5], ["F", "24e", 0.2588, 0, 0]], "relaxed_in": "r²SCAN", "before_relaxation": {"source": "a calculated one from the Materials Project", "space_group": "Fm-3m", "cell": {"a": 9.348}, "sites": [["Cs", "8c", 0.25, 0.25, 0.25], ["Ag", "4a", 0, 0, 0], ["Bi", "4b", 0.5, 0.5, 0.5], ["F", "24e", 0.2587, 0, 0]]}}, "notes_on_the_results": {"notes": ["Through its 6 F, Ag shares corners with 6 Bi. Through its 6 F, Bi shares corners with 6 Ag. That count leaves out Cs.", "No moments survive from a start with parallel spins.", "The band gap is indirect, from X to L. The least direct gap lies at a point near k = (0.7, 0.49, 0.3). Here k is in the reciprocal axes of the conventional cell."]}, "run_times": {"relaxation_and_ground_state": ["The learned potential PET-MAD, first guess at the structure, which DFT may not use (10 atoms): 9 s on 4 vCPUs (Intel Xeon).", "r²SCAN single point, 3 runs (10 atoms): from 4 s (3×3×3 k-mesh) to 9 s (4×4×4 k-mesh, spin-polarised) on 4 vCPUs, summing to 18 s.", "r²SCAN relaxation (10 atoms, 4×4×4 k-mesh, 3 steps): 5 s on 4 vCPUs (AMD EPYC).", "r²SCAN single point with band energies, 3 runs (10 atoms, 4×4×4 k-mesh): from 5 s (bands at 15 k-points) to 6 s (bands at 31 k-points) on 4 vCPUs (Intel Xeon), summing to 17 s.", "r²SCAN+SOC single point with band energies (10 atoms, 3×3×3 k-mesh, bands at 10 k-points): 10 s on 4 vCPUs (Intel Xeon).", "r²SCAN+SOC single point with band energies (10 atoms, 3×3×3 k-mesh, with a search for the band edges over many further k-points): 3 s on 16 vCPUs (AMD EPYC).", "Together these used 4.7 vCPU-minutes."]}}